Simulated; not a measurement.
{"formula": "Sc5MoRu6", "space_group": "Immm", "property": "relaxed structure and formation energy", "method": {"name": "r²SCAN", "program": "dft", "known_error": "On alloys and other crystals with few anions or none in our tests, it missed measured formation enthalpies by 0.05 eV per atom and volumes by 1.5% on average. Its competing phases and elements may have used any of our builds. Put on one zero, their energies agreed within 0.13 meV per atom in nine of ten, but about one magnetic run in fifty ended in another state."}, "notes": ["A learned potential took the relaxation's first steps, and DFT finished it. No distortion of lower symmetry was looked for, except any that an order of spins or orbitals brings, so the crystal may be unstable against one.", "The hull is built from a list of measured and predicted phases of these elements, in the same method. Most of those were relaxed by a learned potential and then loosely by DFT, which in a few left the potential's cell as it was.", "In our tests the cohesive energies of 22 transition metals missed by 0.4 eV per atom on average, and a compound carries its elements' errors in proportion.", "The states at the Fermi level are averaged over about 0.1 eV.", "A label such as Sc1 counts that element's sites, in the structure's order.", "The formation energy is relative to hcp Sc (ferromagnetic in r²SCAN, unlike the real metal; the moments lower that metal by about 40 meV per Sc atom), bcc Mo and hcp Ru.", "Our list of phases has no other structure of this formula, so none was compared."], "values": {"formation_energy_eV_per_atom": -0.539, "energy_above_hull_meV_per_atom": 0, "cohesive_energy_eV_per_atom": 5.83, "band_gap_eV": 0.0, "states_at_fermi_level_per_eV_per_atom": 0.45, "unenhanced_sommerfeld_coefficient_mJ_per_K2_per_mol_of_atoms": 1.06, "density_g_per_cm3": 8.03, "volume_Å3_per_atom": 15.98, "magnetic_order": "none", "dimensions_of_bonding": 3, "is_polar": false, "nearest_neighbours_Å": {"Mo–Ru": 2.65, "Sc–Ru": 2.7}, "neighbours": {"Sc1": "8 Ru (4 at 2.70 and 4 at 2.81 Å), 4 Sc at 3.16 Å and 2 Mo at 3.18 Å", "Sc2": "8 Ru (2 at 2.72, 4 at 2.73 and 2 at 2.82 Å), 4 Sc (2 at 3.15 and 2 at 3.18 Å) and 2 Mo at 3.19 Å", "Sc3": "8 Ru (4 at 2.78, 2 at 2.79 and 2 at 2.80 Å) and 6 Sc (2 at 3.15, 2 at 3.16 and 2 at 3.18 Å)", "Mo": "8 Ru (4 at 2.65 and 4 at 2.70 Å) and 6 Sc (2 at 3.18 and 4 at 3.19 Å)", "Ru1": "2 Mo at 2.70 Å, 6 Sc (2 at 2.72, 2 at 2.79 and 2 at 2.81 Å) and 5 Ru (1 at 3.00 and 4 at 3.11 Å)", "Ru2": "1 Mo at 2.65 Å, 7 Sc at 2.70 to 2.82 Å and 3 Ru (1 at 3.08 and 2 at 3.11 Å)"}, "lowest_mixture_of_other_formulas": [{"formula": "Sc3MoRu4", "space_group": "R-3m", "share_of_atoms": 0.667, "formation_energy_eV_per_atom": -0.508, "structure_is_by_analogy": true}, {"formula": "ScRu", "space_group": "Pm-3m", "share_of_atoms": 0.333, "formation_energy_eV_per_atom": -0.559, "structure_is_from": "the Materials Project"}], "energy_above_that_mixture_meV_per_atom": -14}, "structure": {"cell": {"a": 4.49, "b": 6.364, "c": 13.42}, "sites": [["Sc", "2a", 0, 0, 0], ["Sc", "4i", 0, 0, 0.3311], ["Sc", "4j", 0.5, 0, 0.1659], ["Mo", "2d", 0.5, 0, 0.5], ["Ru", "4h", 0, 0.2354, 0.5], ["Ru", "8l", 0, 0.2576, 0.1602]], "relaxed_in": "r²SCAN", "before_relaxation": {"source": "a calculated one from the Alexandria database", "space_group": "Immm", "cell": {"a": 4.513, "b": 6.39, "c": 13.513}, "sites": [["Sc", "2a", 0, 0, 0], ["Sc", "4i", 0, 0, 0.3313], ["Sc", "4j", 0.5, 0, 0.166], ["Mo", "2d", 0.5, 0, 0.5], ["Ru", "4h", 0, 0.2366, 0.5], ["Ru", "8l", 0, 0.2572, 0.1605]]}}, "notes_on_the_results": {"notes": ["The relaxed crystal is itself among the listed phases, one from Alexandria.", "No lower state came from starting with parallel spins."]}, "run_times": {"relaxation_and_ground_state": ["The learned potential PET-MAD, first guess at the structure, which DFT may not use (12 atoms): 17 s on 4 vCPUs (AMD EPYC).", "r²SCAN single point, 4 runs (12 atoms): from 11 s (200 k-points, light settings) to 20 s (200 k-points, spin-polarised, light settings) on 4 vCPUs (AMD EPYC), summing to 63 s.", "r²SCAN single point (12 atoms, 480 k-points): 10 s on 16 vCPUs (AMD EPYC).", "r²SCAN relaxation (12 atoms, 192 k-points, 5 steps): 10 s on 16 vCPUs (AMD EPYC).", "r²SCAN single point with band energies (12 atoms, 240 k-points, bands at 220 k-points): 17 s on 16 vCPUs (AMD EPYC).", "Together these used 15 vCPU-minutes."]}}